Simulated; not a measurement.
{"title": "Diffusion of Ir through CoSi₂, by Co vacancies", "series": ["Guests in CoSi₂, on the Co site", "Ir in silicides, on a metal's site"], "method": "Plane-wave PAW DFT in our DFT code, in a neutral periodic cell of the ideal crystal, of fixed size, at 0 K, with no zero-point energy or spin–orbit coupling. The learned potential PET-OMat-S 1.0 proposed starting structures, and gives none of the values. r²SCAN relaxed them with quicker settings: a 2×2×2 k-mesh, a smearing of 0.2 eV, coarser grids, larger cores for a host's late metals, and plane waves that fade out around 390 eV. r²SCAN's energies are single points at those structures, on a 5×5×5 mesh (interpolated from a coarser one) with that cutoff at 570 eV and a search for lower electronic and magnetic states, and are extrapolated from a smearing of 0.1 eV to none. PBEsol, RPBE and optB86b-vdW gave single points on the coarse mesh, with spin only where r²SCAN has moments and with those structures stretched to each one's own lattice, and take r²SCAN's correction for the mesh.", "search": "The potential found 11 forms and tried 80 paths between them. r²SCAN then made 14 relaxations, screened the saddles that could matter by single points, and made 10 climbing-image elastic bands, from bent starts. No saddle's vibrations were calculated. The search allows one vacancy, within 6.8 Å of the guest, and at most one host atom on a wrong site, so it leaves out clusters of vacancies. This is diffusion through the perfect lattice, while in a real film grain boundaries are often much faster.", "definitions": "The migration barrier is the highest saddle of the lowest path found on which the guest can travel without end, over the defect's lowest form. The pair has to travel as a whole, so the vacancy must also get round the guest, or leave it and come back. A binding energy is positive where the two attract. The activation energies are the highest saddle over the lone guest on its site, with and without the cost of making the vacancy, and hold at low temperature while few guests are paired. But where a vacancy costs less than the binding energy, most guests on these sites are paired in equilibrium, so the one with equilibrium vacancies counts from the pair, and equals the migration barrier. Clusters aren't allowed for. A guest that prefers another sort of site has to pay that difference too. A removed host atom goes to a reservoir at either of two limits. Each is where the host meets that pure element (hexagonal close-packed Co; diamond-cubic Si) or, if that comes first, where the other element's vacancies cost nothing. Each method has its own limits, which are named as in r²SCAN. These are outer bounds, which ignore antisites, the host's other compounds and any that the guest would form. A relaxation volume is by how much the defect would swell a free crystal, and directions are on the conventional cell's three axes.", "known_errors": "Against measurements, the main method's activation energies with equilibrium vacancies, taken at a pure element's chemical potential or midway between the two and not at these records' narrower limits, were 51% off on average (2.25 eV, and at worst 101% too high, for Mo in MoSi₂) for 10 cases in TiC, ZrC, NbC, NiAl, MoSi₂, TiSi₂, CoSi₂ and TiN, and 9 were too high. That misses our mark for the values. The other functionals erred alike. The cell's size and the search's limits explain a part. The rest, which wasn't tested, is probably that real samples are off stoichiometry, and diffuse by clusters of defects or along boundaries. So diffusion in a real film may be many decades faster. The barrier wasn't checked apart from the other terms. In tests, a final mesh 1.6 times as dense moved 9 barriers by 0.01 eV on average (0.4% of their size, and 0.03 eV at most), and 21 vacancies' formation energies by 0.03 eV on average (1.4% of their size, and 0.13 eV at most). Cells of twice the size moved 14 barriers by 0.09 eV on average (3.0% of their size, and 0.39 eV at most), and 12 vacancies' formation energies by 0.07 eV on average (2.3% of their size, and 0.29 eV at most). VASP in our DFT code's place moved 7 barriers by 0.01 eV on average (0.3% of their size, and 0.02 eV at most), and 4 vacancies' formation energies by 0.01 eV on average (0.3% of their size, and 0.02 eV at most). The search can miss a lower path or form. Of 53 routes that a test searched again, twice as hard and with other potentials, 4 ended with a saddle or a resting form over 0.1 eV lower, and 2 with one that much higher, by up to 23% of the barrier. Binding energies are less sure in proportion. The denser mesh moved 7 of them by 0.03 eV on average (9% of their size, and 0.06 eV at most), and the larger cells moved 10 by 0.04 eV (10%, and 0.14 eV at most).", "doubts": ["Some of these results are doubtful; see the notes after them."], "host": {"name": "CoSi₂", "structure": "fluorite", "space_group": "Fm-3m (225)", "r²SCAN lattice constants, Å": [5.316, 5.316, 5.316], "r²SCAN bulk modulus, GPa": 197, "supercell": "192 sites, at least 15.04 Å from their images", "formation energy, eV per atom": {"r²SCAN": -0.41, "PBEsol": -0.58, "RPBE": -0.41, "optB86b-vdW": -0.45}, "r²SCAN mean Bader charges, e": {"Co": -1.16, "Si": 0.58}, "r²SCAN chemical potentials, in eV from the pure elements'": {"Co-rich": {"Co": 0.0, "Si": -0.62}, "Si-rich": {"Co": -1.23, "Si": 0.0}}}, "values": {"migration barrier, eV": {"r²SCAN": 2.43, "PBEsol": 2.4, "RPBE": 2.2, "optB86b-vdW": 2.29}, "vacancy's formation energy, eV": {"against pure Co": {"r²SCAN": 2.07, "PBEsol": 2.29, "RPBE": 2.05, "optB86b-vdW": 2.11}, "Co-rich": {"r²SCAN": 2.07, "PBEsol": 2.29, "RPBE": 2.05, "optB86b-vdW": 2.11}, "Si-rich": {"r²SCAN": 0.83, "PBEsol": 0.55, "RPBE": 0.81, "optB86b-vdW": 0.77}}, "activation energy with equilibrium vacancies, eV": {"Co-rich": {"r²SCAN": 4.49, "PBEsol": 4.68, "RPBE": 4.24, "optB86b-vdW": 4.38}, "Si-rich": {"r²SCAN": 3.26, "PBEsol": 2.95, "RPBE": 3.0, "optB86b-vdW": 3.04}}, "binding energy of the lowest pair, eV": {"r²SCAN": 0.0, "PBEsol": 0.01, "RPBE": 0.01, "optB86b-vdW": 0.01}, "activation energy at a fixed concentration of vacancies, eV": {"r²SCAN": 2.43, "PBEsol": 2.39, "RPBE": 2.19, "optB86b-vdW": 2.27}, "r²SCAN binding energy of a pair 6.51 Å apart, partly with the quicker settings, eV": -0.01, "the path's highest hop that moves the guest": {"in which": "an atom of Si moves 2.24 Å and the guest moves 2.07 Å", "its top over the lowest pair, eV": {"r²SCAN": 1.85, "PBEsol": 1.78, "RPBE": 1.65, "optB86b-vdW": 1.72}}, "directions": "That barrier is for travel in all three dimensions.", "agreement": "r²SCAN, PBEsol, RPBE and optB86b-vdW put the migration barrier from 2.20 to 2.43 eV, a spread of 9% of r²SCAN's value."}, "rates": {"about": "Each is log₁₀ of a rate in s⁻¹, as ν exp(−E/kT) with that functional's energy. ν is 5.3 THz, the frequency in a sine-shaped well of the limiting hop's r²SCAN height, length and mass. That leaves out the entropy and the number of equivalent hops, which can add two or more decades, and an error of 0.1 eV is 0.75 decades at 400 °C.", "one pair's passages over the highest saddle": {"100 °C": {"r²SCAN": -20.0, "PBEsol": -19.7, "RPBE": -17.0, "optB86b-vdW": -18.2}, "400 °C": {"r²SCAN": -5.4, "PBEsol": -5.3, "RPBE": -3.8, "optB86b-vdW": -4.4}, "800 °C": {"r²SCAN": 1.3, "PBEsol": 1.4, "RPBE": 2.4, "optB86b-vdW": 2.0}}}, "the lowest form, in r²SCAN": {"form": "The guest is on a site of Co, 0.12 Å from its centre. Empty site: Co (3.6 Å from the guest).", "guest's nearest atoms' distances, Å": {"Si": [2.39, 2.39, 2.43, 2.43, 2.43, 2.43, 2.47, 2.47]}, "guest's Bader charge, e": -2.56, "guest's Bader volume, Å³": 23.5, "guest's moment, μB": 0.0, "relaxation volume, Å³": 4.1, "atoms around the guest (x y z from it, Å)": "Si -1.41 1.36 1.36; Si 1.40 1.37 1.37; Si 1.40 1.31 -1.49; Si 1.40 -1.49 1.31; Si -1.40 1.31 -1.49; Si -1.40 -1.49 1.31; Si 1.36 -1.46 -1.46; Si -1.36 -1.46 -1.46"}, "the highest saddle, in r²SCAN": {"on a hop in which": "an atom of Co moves 2.64 Å", "that atom's nearest atoms' distances, Å": {"Si": [2.13, 2.15, 2.17, 2.18], "Co": [2.73, 2.74], "Ir": [2.75]}, "guest's nearest atoms' distances, Å": {"Si": [2.38, 2.38, 2.4, 2.42, 2.46, 2.46, 2.51, 2.54], "Co": [2.75]}, "guest's Bader charge, e": -2.44, "guest's Bader volume, Å³": 22.7, "guest's moment, μB": 0.0, "relaxation volume, Å³": 10.6, "atoms around the guest (x y z from it, Å)": "Si -1.37 -1.49 1.24; Si -1.57 1.34 1.20; Si 1.69 1.38 0.98; Si 1.49 -1.48 1.21; Si -1.28 -1.40 -1.57; Si -1.31 1.37 -1.57; Si 1.43 -1.37 -1.54; Si 1.46 1.34 -1.58; Co 0.18 1.15 2.49"}, "path": {"about": "Energies here are r²SCAN's with the quicker settings, over form A, which is the lowest with the final ones. These hops can be repeated without end, and each round advances the guest by 1.88 Å along [1 0 1] on average.", "forms": {"A": {"energy, eV": 0.0, "form": "The guest is on a site of Co, 0.12 Å from its centre. Empty site: Co (3.6 Å from the guest)."}, "B": {"energy, eV": 1.35, "form": "The guest is on a site of Co, 0.22 Å from its centre. Empty or shared sites: Co (3.6 Å from the guest), Co (3.6 Å from the guest). An atom of Co (2.6 Å from the guest) lies off the sites, 2.3 Å from an atom of Si."}, "C": {"energy, eV": 1.63, "form": "The guest is on a site of Si, 0.15 Å from its centre. Empty or shared site: Co (2.2 Å from the guest). An atom of Si (2.3 Å from the guest) stands on a site of Co."}}, "hops": [{"from": "A", "to": "B", "in which": "an atom of Co moves 2.64 Å", "top, eV": 2.38}, {"from": "B", "to": "A", "in which": "an atom of Co moves 2.64 Å", "top, eV": 2.38}, {"from": "A", "to": "C", "in which": "an atom of Si moves 2.24 Å and the guest moves 2.07 Å", "top, eV": 1.77}, {"from": "C", "to": "C", "in which": "an atom of Si moves 2.01 Å and an atom of Si moves 2.01 Å", "top, eV": 2.29}, {"from": "C", "to": "A", "in which": "an atom of Si moves 2.24 Å and the guest moves 2.07 Å", "top, eV": 1.77}]}, "notes_on_the_results": {"doubts": ["A host atom's hop limits the path, and atoms can take wrong sites well under its top. Cycles with two host atoms on wrong sites weren't tried, so the barrier is an upper bound."]}, "run_times": ["r²SCAN relaxation of the perfect supercell, in our DFT code (192 atoms): 121 s on 16 vCPUs (AMD EPYC).", "r²SCAN single points at the full cutoff, on the fine mesh with a search for lower electronic states, and on the coarse mesh, in our DFT code, 9 runs (191 to 192 atoms): 1,237 to 4,419 s each on 32 vCPUs (AMD EPYC, Intel Xeon).", "single points in PBEsol, RPBE, optB86b-vdW, in our DFT code, 4 runs (191 to 192 atoms): 358 to 3,185 s each on 8 vCPUs (AMD EPYC, AMD EPYC 9755).", "relaxations of a reference crystal or molecule in each functional, in our DFT code, 8 runs (1 to 8 atoms): 8 to 39 s each on 8 vCPUs (AMD EPYC).", "a search for forms and paths with the learned potential PET-OMat-S 1.0, which only proposes structures (191 atoms): 1,540 s on 8 vCPUs (AMD EPYC).", "a stretch of the search for the lowest path, which is many r²SCAN relaxations and elastic bands, in our DFT code, 5 runs (191 atoms): 1,020 to 4,211 s each on 16 vCPUs (Intel Xeon).", "a search for single sites' forms with the learned potential PET-OMat-S 1.0, which only proposes structures, 2 runs (191 to 192 atoms): 82 to 901 s each on 4 vCPUs (AMD EPYC, Intel Xeon).", "r²SCAN relaxations of one site, in our DFT code, 2 runs (191 to 192 atoms): 93 to 317 s each on 8 vCPUs (AMD EPYC)."]}